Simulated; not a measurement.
{"material": "amorphous Ta₇₁Hf₁₇Zr₁₂ oxide", "family": "amorphous high-κ oxides", "design": {"base": "Ta", "second": "Zr", "second_percent": 12, "third": "Hf", "third_percent": 17, "fourth": null, "fourth_percent": 0, "nitrogen": 0}, "nominal_atomic_percent": {"Hf": 5.07, "O": 70.19, "Ta": 21.16, "Zr": 3.58}, "method": "One cell of this glass, which learned potentials quenched from the melt and DFT then relaxed. One cell's values scatter about the glass's. Springs kept the hot anions from pairing. So fast a quench leaves more disorder than a real glass has, and the composition may really crystallise or unmix. VASP then calculated the cells in r²SCAN+rVV10 at one k-point, without spin. A cell counts as relaxed if no force is over 0.15 eV/Å. A learned potential proposes how the ions follow a strain or a field, and directions in which it slides are pinned. That can leave one cell's modulus a fifth too high. The moduli are Voigt's averages, an upper bound. Neighbours are counted within 1.32 times the cation's usual distance to its three nearest anions, and their means are over the cations. The mean bond length averages each kind of bond's median. The formation energy is from the elements' crystals and molecules, whose runs had their own cutoff and k-meshes, with no correction. The electrons' responses are plain r²SCAN's. The spectrum is of independent electrons on a finer mesh, with the empty bands raised by HSE06's shift. Tauc's line is fitted where α is 30,000 to 200,000 per cm, and no gap is given where it ends well below the cells' lowest transitions. The index is at 633 nm, from ε∞ in a finite field, with that spectrum's dispersion.", "check_against_measurements": {"summary": "Against measurements on dense films and bulk glasses of oxides and oxynitrides, this method's mean error, and its root-mean-square error in a change, were: density 1% low and 5% (45 cases); Young's modulus 18% low and 21% (29 cases); index 1% high and 3% (34 cases); dielectric constant κ 3% low and 37% (76 cases); Tauc gap 13% low and 23% (31 cases, and 1 with no value). Over amorphous materials of all sorts, they were 1% high and 2% for 50 bond lengths, and 1% high and 13% for 53 coordination numbers. No formation energy or thermal conductivity was compared.", "properties": {"density": {"bar": "met", "least_change_taken_as_resolved": "12%"}, "Young's modulus": {"bar": "missed, with an error in a change of 21% (23% among films), against a bar of 11% and 64% for predicting no change", "least_change_taken_as_resolved": "26%"}, "refractive index": {"bar": "missed, with an error in a change of 4.1% among films, against a bar of 3.5% and 19% for predicting no change", "least_change_taken_as_resolved": "7%"}, "dielectric constant κ": {"bar": "missed, with an error in a change of 37% (45% among films), against a bar of 15% and 90% for predicting no change", "least_change_taken_as_resolved": "57%"}, "Tauc gap": {"bar": "missed, with an error in a change of 23%, against a bar of 9% and 39% for predicting no change", "least_change_taken_as_resolved": "26%"}, "mean bond length": {"bar": "missed, with an error in a change of 2.7% among films, against a bar of 2% and 22% for predicting no change", "least_change_taken_as_resolved": "4%"}, "mean coordination number": {"bar": "missed, with an error in a change of 13% (15% among films), against a bar of 10% and 69% for predicting no change", "least_change_taken_as_resolved": "17%"}}}, "atoms_in_the_cell": {"Hf": 5, "O": 68, "Ta": 20, "Zr": 4}, "density_g_per_cm3": 7.51, "youngs_modulus_gpa": 100.123, "mean_coordination": 5.724, "mean_bond_length_angstrom": 2.005, "formation_energy_ev_per_atom": -3.205, "static_dielectric_constant": 17.767, "refractive_index": 2.104, "tauc_gap_ev": 4.854, "bulk_modulus_gpa": 73.329, "shear_modulus_gpa": 39.343, "electronic_dielectric_constant": 4.255, "hse06_gap_between_levels_at_gamma_ev": 4.867, "failures": [], "structure_from_the_learned_potential": {"cubic_cell_side_angstrom": 10.973, "positions_angstrom": {"Hf": [[2.116, 2.984, 3.479], [1.852, 0.582, 8.929], [5.101, 7.677, 1.342], [3.172, 3.413, 8.305], [6.013, 6.88, 4.676]], "O": [[9.964, 8.09, 4.167], [1.996, 10.508, 2.879], [9.464, 1.307, 3.142], [8.441, 3.03, 1.011], [5.298, 9.68, 6.954], [10.842, 4.352, 0.491], [0.352, 9.209, 1.705], [6.501, 2.787, 2.976], [6.559, 7.875, 2.883], [6.868, 6.349, 6.663], [0.296, 2.199, 10.108], [8.48, 10.825, 4.829], [0.64, 2.066, 4.5], [1.472, 1.866, 1.7], [9.818, 8.029, 6.904], [3.36, 9.779, 5.029], [2.23, 4.554, 9.882], [1.937, 10.671, 10.827], [1.681, 8.796, 6.888], [5.718, 4.302, 1.226], [5.883, 2.778, 10.177], [0.676, 6.425, 6.32], [0.118, 10.708, 8.592], [1.128, 4.927, 3.969], [6.952, 0.985, 6.852], [4.634, 5.124, 9.242], [4.81, 6.108, 2.955], [5.689, 10.75, 4.285], [7.844, 4.657, 9.862], [3.871, 7.806, 8.419], [9.636, 6.484, 1.899], [7.108, 8.457, 5.498], [9.371, 5.305, 6.549], [8.495, 10.004, 9.973], [1.14, 6.782, 8.981], [9.877, 4.14, 2.996], [1.98, 2.061, 7.62], [8.413, 1.833, 9.221], [4.076, 7.218, 5.646], [2.8, 5.101, 7.246], [4.468, 0.489, 1.778], [3.661, 8.672, 2.453], [5.997, 4.751, 4.878], [8.911, 6.876, 8.769], [10.454, 4.505, 8.797], [7.065, 0.665, 1.114], [3.492, 4.227, 4.459], [10.115, 0.475, 0.743], [3.502, 6.919, 0.097], [4.79, 2.506, 7.675], [7.226, 3.605, 7.456], [5.091, 9.182, 10.947], [7.929, 6.141, 4.182], [9.802, 1.353, 6.702], [6.511, 8.271, 8.779], [1.358, 6.822, 1.852], [1.635, 7.701, 4.401], [6.316, 6.629, 0.17], [8.1, 9.771, 7.335], [2.933, 2.145, 10.108], [8.511, 9.088, 1.855], [1.893, 4.246, 1.752], [3.365, 10.284, 8.415], [0.17, 10.247, 5.233], [5.953, 0.276, 9.213], [3.333, 1.493, 4.247], [3.969, 2.978, 2.282], [8.309, 3.187, 4.849]], "Ta": [[8.624, 7.524, 3.023], [3.563, 8.898, 6.622], [10.528, 6.135, 7.991], [8.525, 2.859, 2.887], [10.23, 0.888, 4.991], [0.918, 0.037, 1.282], [1.808, 8.422, 2.672], [7.807, 7.818, 7.534], [1.58, 3.18, 0.1], [6.919, 10.415, 5.688], [5.129, 9.603, 9.135], [3.0, 6.406, 9.394], [0.235, 5.259, 2.197], [7.783, 4.585, 5.976], [3.916, 10.935, 3.504], [6.448, 2.051, 8.346], [8.486, 10.536, 0.724], [0.216, 8.373, 5.719], [6.121, 4.916, 10.45], [5.062, 4.236, 3.218]], "Zr": [[9.236, 0.175, 8.316], [5.584, 2.04, 1.136], [9.393, 3.401, 10.198], [2.414, 5.797, 5.407]]}}, "structure_relaxed_by_dft": {"cubic_cell_side_angstrom": 10.966, "positions_angstrom": {"Hf": [[2.104, 2.981, 3.476], [1.829, 0.587, 8.952], [5.098, 7.675, 1.349], [3.189, 3.406, 8.31], [5.988, 6.862, 4.691]], "O": [[9.96, 8.076, 4.172], [1.987, 10.495, 2.879], [9.472, 1.265, 3.09], [8.449, 3.042, 0.985], [5.293, 9.696, 6.958], [10.86, 4.346, 0.478], [0.329, 9.21, 1.718], [6.48, 2.776, 2.955], [6.54, 7.863, 2.91], [6.859, 6.324, 6.661], [0.336, 2.177, 10.098], [8.47, 10.82, 4.82], [0.624, 2.074, 4.484], [1.47, 1.867, 1.711], [9.807, 8.032, 6.902], [3.343, 9.79, 5.044], [2.247, 4.556, 9.882], [1.933, 10.659, 10.834], [1.665, 8.832, 6.91], [5.697, 4.3, 1.228], [5.89, 2.802, 10.157], [0.687, 6.442, 6.324], [0.107, 10.687, 8.598], [1.114, 4.941, 3.972], [6.96, 0.97, 6.864], [4.657, 5.139, 9.239], [4.798, 6.103, 2.955], [5.676, 10.73, 4.287], [7.861, 4.66, 9.838], [3.868, 7.81, 8.422], [9.611, 6.464, 1.915], [7.103, 8.432, 5.5], [9.382, 5.306, 6.543], [8.439, 10.003, 9.958], [1.146, 6.788, 8.99], [9.884, 4.088, 2.965], [1.987, 2.058, 7.634], [8.408, 1.836, 9.21], [4.065, 7.225, 5.648], [2.805, 5.107, 7.256], [4.448, 0.474, 1.767], [3.675, 8.68, 2.472], [5.987, 4.731, 4.87], [8.928, 6.88, 8.781], [10.485, 4.49, 8.771], [7.062, 0.703, 1.141], [3.481, 4.223, 4.456], [10.093, 0.468, 0.699], [3.509, 6.913, 0.112], [4.808, 2.531, 7.648], [7.249, 3.601, 7.416], [5.108, 9.172, 10.949], [7.92, 6.118, 4.2], [9.798, 1.347, 6.708], [6.496, 8.262, 8.762], [1.356, 6.821, 1.841], [1.642, 7.706, 4.4], [6.352, 6.626, 0.21], [8.087, 9.748, 7.325], [2.974, 2.149, 10.116], [8.493, 9.079, 1.856], [1.902, 4.257, 1.764], [3.365, 10.29, 8.413], [0.169, 10.247, 5.208], [5.94, 0.299, 9.217], [3.328, 1.497, 4.238], [3.952, 2.966, 2.265], [8.333, 3.16, 4.821]], "Ta": [[8.601, 7.522, 3.036], [3.547, 8.915, 6.642], [10.53, 6.14, 7.992], [8.511, 2.819, 2.858], [10.203, 0.894, 4.984], [0.893, 0.046, 1.288], [1.805, 8.421, 2.664], [7.803, 7.8, 7.522], [1.607, 3.18, 0.119], [6.906, 10.401, 5.694], [5.132, 9.607, 9.132], [3.002, 6.4, 9.391], [0.224, 5.257, 2.199], [7.801, 4.588, 5.932], [3.906, 10.918, 3.501], [6.462, 2.071, 8.343], [8.455, 10.533, 0.724], [0.221, 8.377, 5.718], [6.14, 4.925, 10.448], [5.052, 4.228, 3.211]], "Zr": [[9.216, 0.164, 8.311], [5.536, 2.037, 1.117], [9.412, 3.4, 10.17], [2.422, 5.798, 5.409]]}}, "run_times": ["melt and quench on the learned potential PET-MAD-S 1.6 (with VASP's single points, to correct its pressure), 6 runs (97 to 104 atoms): 3,038 to 7,192 s each on 4 vCPUs (AMD EPYC, Intel Xeon).", "r²SCAN+rVV10 relaxation in VASP, 6 runs (97 to 104 atoms): 301 to 850 s each on 16 vCPUs (AMD EPYC, Intel Xeon).", "r²SCAN response to a field in VASP, 4 runs (97 to 104 atoms): 1,135 to 2,015 s each on 16 vCPUs (AMD EPYC, Intel Xeon).", "r²SCAN+rVV10 force constants in VASP, 4 runs (97 to 104 atoms): 479 to 1,163 s each on 16 vCPUs (AMD EPYC, Intel Xeon).", "r²SCAN+rVV10 elastic constants in VASP, 6 runs (97 to 104 atoms): 970 to 2,583 s each on 16 vCPUs (AMD EPYC, Intel Xeon).", "HSE06 levels in VASP, 4 runs (97 to 104 atoms): 310 to 624 s each on 16 vCPUs (AMD EPYC).", "r²SCAN optical spectrum in VASP, 4 runs (97 to 104 atoms): 730 to 1,381 s each on 16 vCPUs (AMD EPYC)."]}